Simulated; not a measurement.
{"formula": "BaAg2SnS4", "space_group": "I222", "property": "relaxed structure and ground state", "method": {"name": "vdW-DF3-opt2", "program": "VASP 6.6.1", "in_general": "The crystal is relaxed with density functional theory in VASP, a plane-wave PAW code, using vdW-DF3-opt2, a nonlocal van der Waals functional, with spin. DFT starts from a learned potential's guess (PET-MAD or PET-OMat) where that lies near the starting structure, and from the starting structure too where the guess goes far. A few collinear magnetic orders are tried wherever a moment survives, and the relaxation keeps the starting symmetry unless such an order lowers it. All this is at 0 K, for perfectly ordered crystals, without zero-point energy, spin–orbit coupling or a Hubbard U. VASP gives the energies, forces and stresses, and our own optimiser moves the atoms and the cell, with the stress corrected for the finite cutoff."}, "structure": {"cell": {"a": 6.845, "b": 7.161, "c": 8.071}, "sites": [["Ag", "4i", 0, 0, 0.312], ["Ba", "2b", 0.5, 0, 0], ["Sn", "2d", 0, 0.5, 0], ["S", "8k", 0.2045, 0.3043, 0.1729]], "relaxed_in": "vdW-DF3-opt2", "starting_structure": "a measured one from the Crystallography Open Database", "before_relaxation": {"space_group": "I222", "cell": {"a": 6.854, "b": 7.127, "c": 8.117}, "sites": [["Ag", "4i", 0, 0, 0.2959], ["Ba", "2b", 0.5, 0, 0], ["Sn", "2d", 0, 0.5, 0], ["S", "8k", 0.2016, 0.3057, 0.1681]]}}, "values": {"volume_Å3_per_atom": 24.73, "density_g_per_cm3": 5.04, "formation_energy_eV_per_atom": -0.823, "band_gap_eV": 0.22, "least_direct_gap_eV": 0.75, "magnetic_order": "none"}, "measured": ["Measured at an unlisted temperature: a = 6.854 Å, b = 7.127 Å and c = 8.117 Å (Teske and Vetter, Zeitschrift für anorganische und allgemeine Chemie 427, 200, 1976; COD 1509717). The relaxed volume is 0.2% smaller. In the measured cell, the relaxed fractional coordinates put every atom within 0.14 Å of its measured place."], "notes_on_the_results": {"notes": ["Relaxed BaAg₂SnS₄: space group I222, 8 atoms in the primitive cell, 24.73 Å³ per atom, 5.04 g/cm³", "Neighbours: Ag has 4 S (2 at 2.46 and 2 at 2.82 Å, the nearest two 174° apart) and 1 Ag at 3.04 Å [AgS₄, with angles of 89, 93, 133 and 174°]. Ba has 8 S (4 at 3.28 and 4 at 3.30 Å) [BaS₈ triangular dodecahedron]. Sn has 4 S at 2.42 Å [SnS₄ tetrahedron]. S has 1 Sn at 2.42 Å, 2 Ag at 2.46 and 2.82 Å and 2 Ba at 3.28 and 3.30 Å. The shortest Ag–Sn distance is 3.74 Å and Ag–Ba 3.89 Å.", "DFT ends in this structure both from the starting structure and from a learned potential's guess.", "Formation energy: −0.823 eV per atom, from fcc Ag (space group Fm-3m), bcc Ba (space group Im-3m), white Sn (space group I4_1/amd; vdW-DF3-opt2 puts this form 13 meV per atom lower than grey Sn) and orthorhombic S₈ (space group Fddd).", "Magnetism: no moments survive from a start with parallel spins.", "Band gap (vdW-DF3-opt2): 0.22 eV, indirect, from the zone-boundary point k = (0, 0, 1) to Γ. The least direct gap is 0.75 eV, at the zone-boundary point k = (0, 0, 1). Here k is in the reciprocal axes of the conventional cell."]}, "run_times": {"this_calculation": ["VASP, vdW-DF3-opt2 single point, 5 runs (8 atoms): from 34 s to 94 s (both of those: 3×3×3 k-mesh, spin-polarised, light settings) on 16 vCPUs (Intel Xeon), summing to 5.7 min.", "The learned potential PET-OMat, finite-difference Hessian to precondition DFT's relaxation, 2 runs (8 atoms): 10 to 12 s each on 4 vCPUs (Intel Xeon).", "VASP, vdW-DF3-opt2 relaxation, 2 runs (8 atoms): 2.5 min (3×3×3 k-mesh, 5 steps) and 4.5 min (4×4×4 k-mesh, 3 steps) on 16 vCPUs (Intel Xeon).", "VASP, vdW-DF3-opt2 single point with band energies (8 atoms, 108 k-points, bands at 110 k-points): 1.8 min on 16 vCPUs (AMD EPYC).", "Together these used 3.9 vCPU-hours."]}}